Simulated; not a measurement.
{"stack_from_the_bottom_up": "Cu(111) | Al3Zr(114)", "subject": "The electrical resistance and the adhesion of a clean, sharp join of two conductors, as at the floor of a via in a chip's wiring.", "series": ["Sharp joins with Cu(111) (what changes is the other conductor, and with it the match of the lattices)", "Sharp joins with Al3Zr(114) (what changes is the other conductor, and with it the match of the lattices)"], "method": {"structure": "Plane-wave PAW r²SCAN in our DFT code, at 0 K, with a smooth cutoff centred on 450 eV and no spin–orbit coupling. The slab has 190 atoms and 119 Å², with vacuum beyond it and a dipole correction. Its crystals share one plane lattice, at which each bulk was relaxed along the normal. Each lead's outer planes keep that bulk's spacing, and the upper ones move as one block. The rest was relaxed with 8 k-points in the plane and 0.2 eV of Gaussian smearing, without spin.", "search": "The learned potentials PET-MAD-XS and PET-MAD proposed forms, in 360 relaxations and short anneals. Those varied each crystal's translation and twin, and the number of each lead's atoms at its face (by whole formula units), which come from or go to its bulk. 2 of 2 independent searches ended within 0.01 J/m² of PET-MAD's lowest. r²SCAN relaxed 7 forms, and the lowest that kept both leads' crystals whole is given. The faces, their terminations and orientation, and the repeat were chosen, and not searched. The interfaces were kept sharp, so mixing and reaction weren't tried.", "resistance": "Landauer transmission at zero bias between two semi-infinite perfect crystals, from plane-wave PAW DFT in our DFT code, in r²SCAN, PBEsol and LAK (the meta-GGA of Lebeda, Aschebrock and Kümmel), all on one structure. The junction's potential comes from a slab of 364 atoms, with about 15 Å or more of each crystal, k-points that span 38 Å or more, a Gaussian smearing of 0.1 eV and no search for lower electronic states. Each crystal's potential comes from a bulk run of its own. The plane waves fade out smoothly around 450 eV in r²SCAN, 360 eV in PBEsol and 570 eV in LAK. The conductance per area, G, is averaged over the electrons' energies at 300 K, with the atoms at rest, and is summed over 52 inequivalent k-points in r²SCAN, on a fixed mesh of 10×10. With G₁ and G₂ the perfect crystals' ballistic conductances, the specific resistance is 1/G − (1/G₁ + 1/G₂)/2, a formula that takes the arriving electrons' directions to be randomised. 1 fΩ m² is 10⁻¹⁵ Ω m².", "adhesion": "The work of adhesion parts two materials. A bare lead is left with a perfect, pure face, for which any atoms come from or go to its bulk. Each half keeps the stack's plane lattice, and was shaken and relaxed by r²SCAN, with no search for reconstructions. The energies are single points with 16 k-points and 0.15 eV of smearing, extrapolated to none, each with a search for lower electronic states, which tries other magnetic orders in r²SCAN only. PBEsol and RPBE use r²SCAN's structures, scaled evenly to their own mean volume of the two leads."}, "checks_and_errors": {"resistance": "This method missed its lab check. On sharp joins of 27 pairs of elemental metals, the main method differed from the resistances measured in cold, mostly sputtered multilayers by a factor of 1.8 on average, with 16 too high, and several off by over threefold. A magnet counted by a quarter of the sum of its two spins' resistances. Without the 4 pairs that mix most in those samples the mean factor was 1.6. Where two pairs' measurements differ by over 75%, it ordered them rightly 83% of the time. Through a layer of h-BN it was many orders of magnitude under the one measurement, whose transferred sheet may not have been in clean contact. We found no usable measurement for a conducting liner, a residue or a compound's join. As a second code, SIESTA with TBtrans repeated 88 of our smaller junctions in PBEsol, on the same structures and by the same formula. Of those, 53 had a liner or residue, and 81 were drawn at random. It gave no result on 2 more. It hadn't finished 2 more. Our DFT code's whole resistance differed from SIESTA's by a median 1.9%, and by at most 17%.", "adhesion": "Works of adhesion missed our lab check, on 12 similar pairs, nearly all with Cu. Clean cells at 0 K differed from the measurements, most of which were made hot, by 99% of their size on average (10 too high).", "our_tests_of_these_stacks": "In 12 stacks, longer leads with refined k-points moved the resistance by under 4%, but by 9% through graphene. In eight, denser k-points moved the work by under 1%. Relaxing 4 Å more of each lead moved the work by up to 3%, and the resistance by up to 4% in six joins and by 5, 9 and 21% through three crystalline films. In 12 joins drawn at random, a search of twice the effort from another seed found a form over 0.01 J/m² lower once, by 0.02 J/m². Another orientation can change both values far more. ", "limits": "A real join is often rough, mixed or contaminated. A small repeat has no widely spaced misfit dislocations, and fixes the crystals' orientation and strain."}, "layers_in_r²SCAN": {"lower Cu": {"crystal": "fcc", "surface_cells": 22, "principal_strains_in_the_plane_percent": [-0.1, -2.0], "strain_along_the_normal_percent": 0.7}, "upper Al3Zr": {"crystal": "D023", "surface_cells": 2, "principal_strains_in_the_plane_percent": [2.1, 0.1], "strain_along_the_normal_percent": -0.4, "least_angle_between_its_closest_rows_and_those_of_the_crystal_below_deg": 7}, "atoms_added_to_the_lower_and_the_upper_lead's_perfect_face": [0, 0]}, "resistance": {"by_method": {"r²SCAN": {"specific_resistance_fOhm_m2": 1.73, "conductance_per_fOhm_m2": 0.2846, "perfect_crystal's_ballistic_conductance_per_fOhm_m2": {"lower Cu": 1.12, "upper Al3Zr": 0.373}, "percent_of_channels_reflected": {"lower Cu": 74.5, "upper Al3Zr": 23.8}, "percent_that_must_reflect_for_want_of_a_channel_at_the_same_wavevector_of_this_cell": {"lower Cu": 67.0, "upper Al3Zr": 0.0}, "change_in_the_resistance_on_every_other_k_point_percent": -3.3}, "PBEsol": {"specific_resistance_fOhm_m2": 1.7, "conductance_per_fOhm_m2": 0.2886, "perfect_crystal's_ballistic_conductance_per_fOhm_m2": {"lower Cu": 1.12, "upper Al3Zr": 0.379}, "percent_of_channels_reflected": {"lower Cu": 74.2, "upper Al3Zr": 23.8}, "percent_that_must_reflect_for_want_of_a_channel_at_the_same_wavevector_of_this_cell": {"lower Cu": 66.0, "upper Al3Zr": 0.0}, "change_in_the_resistance_on_every_other_k_point_percent": -2.7}, "LAK": {"specific_resistance_fOhm_m2": 1.74, "conductance_per_fOhm_m2": 0.2841, "perfect_crystal's_ballistic_conductance_per_fOhm_m2": {"lower Cu": 1.12, "upper Al3Zr": 0.374}, "percent_of_channels_reflected": {"lower Cu": 74.6, "upper Al3Zr": 24.1}, "percent_that_must_reflect_for_want_of_a_channel_at_the_same_wavevector_of_this_cell": {"lower Cu": 67.0, "upper Al3Zr": 0.0}, "change_in_the_resistance_on_every_other_k_point_percent": -3.4}}, "range_across_methods_as_percent_of_their_mean": 2.2, "what_it_adds_to_a_via_of_10_by_10_nm_in_r²SCAN_ohm": 17.3, "specific_resistance_if_the_join_scattered_every_electron_at_random_from_r²SCAN's_leads_fOhm_m2": 1.79}, "adhesion": {"lower Cu | upper Al3Zr": {"work_of_adhesion_J_m2": {"r²SCAN": 2.69, "PBEsol": 2.88, "RPBE": 2.12}, "work_functions_of_the_parted_faces_in_r²SCAN_eV": {"lower half": 4.9, "upper half": 4.25}}}, "other_low_forms": [{"r²SCAN_energy_over_the_given_form_J_m2": 0.019, "r²SCAN_specific_resistance_fOhm_m2": 1.67}], "bonds_and_charges_in_r²SCAN": {"lower Cu | upper Al3Zr": {"spacing_of_the_two_first_layers_A": 2.21, "their_ranges_of_heights_A": [0.55, 0.27], "pairs_of_the_two_materials": {"Cu-Al": {"shortest_A": 2.38, "within_3.04_A": {"per_nm2": 31.0, "mean_A": 2.65}}, "Cu-Zr": {"shortest_A": 2.55, "within_3.32_A": {"per_nm2": 11.7, "mean_A": 2.87}}}, "atoms_at_the_interface": {"lower Cu": {"Cu": {"atoms": 22, "mean_bader_charge_e": -0.32}}, "upper Al3Zr": {"Zr": {"atoms": 4, "mean_bader_charge_e": 1.03}, "Al": {"atoms": 12, "mean_bader_charge_e": 0.24}}}}, "the leads' deeper relaxed planes": {"lower Cu": {"Cu": {"atoms": 44, "mean_bader_charge_e": 0.0}}, "upper Al3Zr": {"Zr": {"atoms": 8, "mean_bader_charge_e": 0.87}, "Al": {"atoms": 24, "mean_bader_charge_e": -0.29}}}, "net_bader_charge_e_per_nm2": {"lower Cu": -5.9, "upper Al3Zr": 5.9}}, "structure": {"about": "The relaxed slab. Its first 44 atoms and its next 32 are perfect crystal, which the lower and the upper lead continue.", "cell_A": [[10.8537, 0.0, 0.0], [-3.2386, 10.9828, 0.0], [0.0, 0.0, 34.0]], "atoms_A": [["Cu", 7.52, 4.751, 8.58], ["Cu", 7.277, 7.247, 8.58], ["Cu", 7.034, 9.743, 8.58], ["Cu", 10.03, 1.257, 8.58], ["Cu", -1.066, 3.753, 8.58], ["Cu", -1.309, 6.249, 8.58], ["Cu", -1.552, 8.745, 8.58], ["Cu", 1.444, 0.258, 8.58], ["Cu", 1.202, 2.754, 8.58], ["Cu", 0.959, 5.25, 8.58], ["Cu", 0.716, 7.746, 8.58], ["Cu", 0.473, 10.243, 8.58], ["Cu", 3.469, 1.756, 8.58], ["Cu", 3.227, 4.252, 8.58], ["Cu", 2.984, 6.748, 8.58], ["Cu", 2.741, 9.244, 8.58], ["Cu", 5.737, 0.757, 8.58], ["Cu", 5.494, 3.254, 8.58], ["Cu", 5.252, 5.75, 8.58], ["Cu", 5.009, 8.246, 8.58], ["Cu", 4.766, 10.742, 8.58], ["Cu", 7.762, 2.255, 8.58], ["Cu", 6.686, 5.939, 6.5], ["Cu", 6.443, 8.435, 6.5], ["Cu", 6.201, 10.931, 6.5], ["Cu", 9.197, 2.444, 6.5], ["Cu", 8.954, 4.941, 6.5], ["Cu", -2.142, 7.437, 6.5], ["Cu", -2.385, 9.933, 6.5], ["Cu", 0.611, 1.446, 6.5], ["Cu", 0.368, 3.942, 6.5], ["Cu", 0.125, 6.438, 6.5], ["Cu", -0.117, 8.934, 6.5], ["Cu", 2.879, 0.448, 6.5], ["Cu", 2.636, 2.944, 6.5], ["Cu", 2.393, 5.44, 6.5], ["Cu", 2.15, 7.936, 6.5], ["Cu", 1.908, 10.432, 6.5], ["Cu", 4.904, 1.945, 6.5], ["Cu", 4.661, 4.441, 6.5], ["Cu", 4.418, 6.937, 6.5], ["Cu", 4.176, 9.434, 6.5], ["Cu", 7.171, 0.947, 6.5], ["Cu", 6.929, 3.443, 6.5], ["Zr", 9.83, 2.671, 24.06], ["Zr", 8.211, 8.163, 24.06], ["Al", 3.278, 6.807, 24.112], ["Al", 4.898, 1.315, 24.112], ["Al", 7.006, 3.379, 24.117], ["Al", 5.387, 8.871, 24.117], ["Al", 6.196, 6.125, 24.117], ["Al", 7.816, 0.634, 24.117], ["Al", 1.986, 2.005, 24.116], ["Al", 0.366, 7.497, 24.116], ["Al", 1.173, 4.754, 24.119], ["Al", -0.446, 10.245, 24.119], ["Al", 7.495, 10.935, 24.123], ["Al", 9.114, 5.443, 24.123], ["Zr", 4.182, 4.087, 24.175], ["Zr", 2.563, 9.579, 24.175], ["Zr", 7.504, 5.007, 26.415], ["Zr", 5.885, 10.498, 26.415], ["Al", 0.952, 9.142, 26.467], ["Al", 2.571, 3.65, 26.467], ["Al", 4.68, 5.714, 26.473], ["Al", 6.299, 0.223, 26.473], ["Al", 3.87, 8.46, 26.473], ["Al", 5.489, 2.969, 26.473], ["Al", -0.341, 4.34, 26.471], ["Al", -1.96, 9.832, 26.471], ["Al", -1.153, 7.089, 26.474], ["Al", 0.466, 1.597, 26.474], ["Al", 8.407, 2.287, 26.478], ["Al", 6.788, 7.778, 26.478], ["Zr", 1.855, 6.422, 26.53], ["Zr", 3.475, 0.931, 26.53], ["Cu", 10.008, 1.185, 14.818], ["Cu", -1.115, 3.839, 14.841], ["Cu", -1.257, 6.298, 14.902], ["Cu", -1.432, 8.712, 14.86], ["Cu", 1.389, 0.202, 14.973], ["Cu", 1.038, 2.798, 14.831], ["Cu", 0.984, 5.349, 14.699], ["Cu", 0.893, 7.79, 14.762], ["Cu", 0.55, 10.262, 14.851], ["Cu", 3.287, 1.753, 14.749], ["Cu", 3.082, 4.209, 14.744], ["Cu", 3.067, 6.665, 14.459], ["Cu", 2.947, 9.109, 14.861], ["Cu", 5.826, 0.598, 14.864], ["Cu", 5.35, 3.079, 14.961], ["Cu", 5.161, 5.518, 14.813], ["Cu", 5.115, 7.984, 14.887], ["Cu", 4.913, 10.576, 14.943], ["Cu", 7.739, 2.127, 15.012], ["Cu", 7.44, 4.579, 14.979], ["Cu", 7.284, 6.982, 14.795], ["Cu", 7.098, 9.518, 14.813], ["Cu", 9.182, 2.394, 12.8], ["Cu", 8.939, 4.922, 12.778], ["Cu", -2.136, 7.397, 12.765], ["Cu", -2.363, 9.881, 12.764], ["Cu", 0.611, 1.373, 12.763], ["Cu", 0.335, 3.902, 12.709], ["Cu", 0.109, 6.415, 12.697], ["Cu", -0.098, 8.892, 12.72], ["Cu", 2.865, 0.363, 12.739], ["Cu", 2.583, 2.874, 12.678], ["Cu", 2.37, 5.349, 12.588], ["Cu", 2.174, 7.898, 12.621], ["Cu", 1.943, 10.338, 12.756], ["Cu", 4.897, 1.83, 12.8], ["Cu", 4.636, 4.317, 12.708], ["Cu", 4.491, 6.846, 12.612], ["Cu", 4.234, 9.346, 12.766], ["Cu", 7.209, 0.85, 12.798], ["Cu", 6.901, 3.335, 12.844], ["Cu", 6.673, 5.796, 12.736], ["Cu", 6.472, 8.324, 12.73], ["Cu", 6.228, 10.841, 12.743], ["Cu", 8.354, 3.57, 10.704], ["Cu", 8.12, 6.067, 10.673], ["Cu", 7.886, 8.571, 10.666], ["Cu", 0.018, 0.073, 10.659], ["Cu", -0.24, 2.557, 10.676], ["Cu", -0.479, 5.064, 10.644], ["Cu", -0.719, 7.567, 10.645], ["Cu", -0.957, 10.058, 10.646], ["Cu", 2.035, 1.554, 10.644], ["Cu", 1.781, 4.047, 10.604], ["Cu", 1.547, 6.568, 10.615], ["Cu", 1.312, 9.072, 10.626], ["Cu", 4.315, 0.566, 10.68], ["Cu", 4.067, 3.043, 10.654], ["Cu", 3.835, 5.547, 10.611], ["Cu", 3.602, 8.068, 10.621], ["Cu", 3.351, 10.557, 10.674], ["Cu", 6.339, 2.061, 10.703], ["Cu", 6.097, 4.543, 10.654], ["Cu", 5.88, 7.052, 10.621], ["Cu", 5.617, 9.555, 10.659], ["Cu", 8.605, 1.07, 10.678], ["Zr", 2.735, 6.657, 16.987], ["Zr", 4.356, 1.165, 17.1], ["Al", 7.095, 10.811, 16.955], ["Al", 8.754, 5.305, 17.014], ["Al", -0.098, 7.316, 16.953], ["Al", 1.591, 1.807, 16.998], ["Al", -0.865, 10.087, 16.999], ["Al", 0.776, 4.53, 16.925], ["Al", 5.812, 6.12, 17.069], ["Al", 7.302, 0.566, 17.116], ["Al", 4.857, 8.861, 17.116], ["Al", 6.633, 3.254, 17.109], ["Al", 3.904, 3.995, 17.03], ["Al", 1.896, 9.425, 16.971], ["Zr", 7.929, 8.09, 17.154], ["Zr", 9.566, 2.551, 17.192], ["Zr", 0.402, 8.973, 19.349], ["Zr", 2.059, 3.488, 19.312], ["Al", 7.928, 2.146, 19.424], ["Al", 6.311, 7.655, 19.403], ["Al", -2.406, 9.707, 19.384], ["Al", -0.768, 4.219, 19.375], ["Al", 0.042, 1.458, 19.399], ["Al", -1.594, 6.947, 19.377], ["Al", 3.389, 8.324, 19.391], ["Al", 5.038, 2.834, 19.436], ["Al", 5.818, 0.079, 19.418], ["Al", 4.215, 5.599, 19.396], ["Al", 1.319, 6.255, 19.371], ["Al", 2.936, 0.77, 19.437], ["Zr", 5.617, 10.425, 19.458], ["Zr", 7.244, 4.929, 19.464], ["Zr", 1.298, 0.335, 21.676], ["Zr", -0.309, 5.828, 21.661], ["Al", 5.595, 4.472, 21.741], ["Al", 3.97, 9.959, 21.735], ["Al", 9.346, 1.049, 21.768], ["Al", 7.728, 6.543, 21.762], ["Al", 8.542, 3.798, 21.762], ["Al", 6.911, 9.288, 21.766], ["Al", 1.087, 10.65, 21.78], ["Al", 2.713, 5.161, 21.762], ["Al", 3.511, 2.426, 21.778], ["Al", 1.893, 7.909, 21.766], ["Al", -1.018, 8.601, 21.786], ["Al", 0.619, 3.117, 21.782], ["Zr", 6.53, 1.759, 21.837], ["Zr", 4.91, 7.249, 21.824]]}, "run_times": ["r²SCAN relaxation of a bulk crystal, in our DFT code (1 atoms): 5 s on 8 vCPUs (AMD EPYC).", "r²SCAN relaxation of a bulk crystal, in our DFT code (8 atoms): 35 s on 16 vCPUs (AMD EPYC).", "r²SCAN relaxation of the bulk crystals on their common plane lattice, in our DFT code (8 atoms): 86 s on 16 vCPUs (AMD EPYC).", "search for the stack's forms with the learned potentials PET-MAD-XS and PET-MAD, 2 runs (190 atoms): 842 to 1,271 s each on 16 vCPUs (Intel Xeon).", "r²SCAN relaxation of the stack, in our DFT code, 7 runs (187 to 190 atoms): 258 to 1,042 s each on 32 vCPUs (AMD EPYC, Intel Xeon).", "r²SCAN single point of a strained bulk crystal, in our DFT code (1 atoms): 75 s on 16 vCPUs (Intel Xeon).", "r²SCAN single point, in our DFT code, 2 runs (190 atoms): 1,265 to 1,932 s each on 32 vCPUs (AMD EPYC, Intel Xeon).", "r²SCAN relaxation of one of the parted halves, in our DFT code (110 atoms): 13 s on one H100.", "r²SCAN single point, in our DFT code (110 atoms): 63 s on one H100.", "PBEsol relaxation of a bulk crystal, in our DFT code (1 atoms): 5 s on 8 vCPUs (AMD EPYC).", "PBEsol relaxation of a bulk crystal, in our DFT code (8 atoms): 45 s on 16 vCPUs (AMD EPYC).", "PBEsol single point, in our DFT code, 2 runs (110 to 190 atoms): 29 to 54 s each on one H100.", "RPBE relaxation of a bulk crystal, in our DFT code (1 atoms): 5 s on 8 vCPUs (AMD EPYC).", "RPBE relaxation of a bulk crystal, in our DFT code (8 atoms): 52 s on 16 vCPUs (Intel Xeon).", "RPBE single point, in our DFT code, 2 runs (110 to 190 atoms): 30 to 51 s each on one H100.", "r²SCAN relaxation of one of the parted halves, in our DFT code (80 atoms): 60 s on 16 vCPUs (AMD EPYC).", "r²SCAN single point, in our DFT code (80 atoms): 1,484 s on 16 vCPUs (Intel Xeon).", "PBEsol single point, in our DFT code (80 atoms): 228 s on 16 vCPUs (AMD EPYC).", "RPBE single point, in our DFT code (80 atoms): 210 s on 16 vCPUs (AMD EPYC).", "r²SCAN transmission in our DFT code, 2 runs (364 atoms): 213 to 220 s each on one H100.", "PBEsol transmission in our DFT code (364 atoms): 182 s on one H100.", "LAK transmission in our DFT code (364 atoms): 624 s on one H100."]}